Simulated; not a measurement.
{"formula": "MgZr4In", "space_group": "Cmmm", "property": "electric field gradients and quadrupole couplings", "method": {"name": "r²SCAN", "program": "dft", "known_error": "In our tests on 74 crystals, 83 quadrupole couplings of various elements lay typically 10% from the measured ones, and within 25% four times in five, though small ones can be far off."}, "notes": ["The gradients are for atoms at rest. Vzz is the tensor's principal value of largest size. A coupling is the size of eQVzz/h, for the isotope's tabulated quadrupole moment Q (Stone, IAEA, INDC(NDS)-0833, 2021). A site's number counts its element's sites in the structure's order.", "Spin–orbit coupling is left out, which can move the gradients at and beside In. In our tests it moved some heavy elements' by next to nothing, and Bi's in Bi₂Se₃ by over half."], "caution": "Some of these results are doubtful; see the notes after them.", "structure": {"cell": {"a": 4.392, "b": 14.214, "c": 4.354}, "sites": [["Mg", "2a", 0, 0, 0], ["Zr", "4i", 0, 0.3315, 0], ["Zr", "4j", 0, 0.1694, 0.5], ["In", "2c", 0.5, 0, 0.5]], "relaxed_in": "r²SCAN", "starting_structure": "a calculated one from the Alexandria database"}, "values": {"sites": {"Mg": {"Vzz_1e21_V_per_m2": -1.79, "asymmetry": 0.04, "isotope": "25Mg", "quadrupole_coupling_size_MHz": 8.59, "highest_NQR_line_MHz": 2.58}, "Zr1": {"Vzz_1e21_V_per_m2": -1.31, "asymmetry": 0.03, "isotope": "91Zr", "quadrupole_coupling_size_MHz": 5.57, "highest_NQR_line_MHz": 1.67}, "Zr2": {"Vzz_1e21_V_per_m2": -1.6, "asymmetry": 0.15, "isotope": "91Zr", "quadrupole_coupling_size_MHz": 6.81, "highest_NQR_line_MHz": 2.03}, "In": {"Vzz_1e21_V_per_m2": -9.44, "asymmetry": 0.02, "Vzz_axis": "along b", "isotope": "115In", "quadrupole_coupling_size_MHz": 176, "highest_NQR_line_MHz": 29.4}}}, "ground_state": {"method": "r²SCAN", "program": "dft", "energy_above_hull_meV_per_atom": 32, "magnetic_order": "none"}, "notes_on_the_results": {"notes": ["By Löwdin's projections, In's p orbital along the axis of Vzz holds 1.02 electrons, and the two across it 0.99 each on average. These counts move charge from anions to cations, so they compare only between sites with like neighbours, and to about 0.03 electron. In our tests an imbalance of under 0.2 electron followed the gradient poorly.", "At Mg, Zr1 and Zr2, a coarser mesh of k-points may change the gradient by up to a quarter, or by 0.04 × 10²¹ V/m² where it is small."]}, "run_times": {"this_property": ["r²SCAN single point with electric field gradients (6 atoms, 2,940 k-points): 14 s on 16 vCPUs (AMD EPYC).", "r²SCAN single point with electric field gradients (6 atoms, 1,350 k-points): 26 s on 4 vCPUs (AMD EPYC).", "r²SCAN single point (6 atoms, 672 k-points): 21 s on 4 vCPUs (AMD EPYC).", "Together these used 6.9 vCPU-minutes."]}}